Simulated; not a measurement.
{"formula": "Ca2Zn3Al5", "space_group": "Ibam", "property": "relaxed structure and formation energy", "method": {"name": "r²SCAN", "program": "dft", "known_error": "On alloys and other crystals with few anions or none in our tests, it missed measured formation enthalpies by 0.05 eV per atom and volumes by 1.5% on average. Its competing phases and elements may have used any of our builds. Put on one zero, their energies agreed within 0.13 meV per atom in nine of ten, but about one magnetic run in fifty ended in another state."}, "notes": ["A learned potential took the relaxation's first steps, and DFT finished it. No distortion of lower symmetry was looked for, except any that an order of spins or orbitals brings, so the crystal may be unstable against one.", "The hull is built from a list of measured and predicted phases of these elements, in the same method. Most of those were relaxed by a learned potential and then loosely by DFT, which in a few left the potential's cell as it was.", "The states at the Fermi level are averaged over about 0.1 eV.", "A label such as Zn1 counts that element's sites, in the structure's order.", "The formation energy is relative to fcc Ca, hcp Zn and fcc Al.", "Our list of phases has no other structure of this formula, so none was compared."], "structure": {"cell": {"a": 11.343, "b": 11.718, "c": 5.854}, "sites": [["Ca", "8j", 0.2506, 0.127, 0], ["Zn", "4a", 0, 0, 0.25], ["Zn", "8j", 0.1406, 0.3767, 0], ["Al", "4b", 0.5, 0, 0.25], ["Al", "8g", 0, 0.2533, 0.25], ["Al", "8j", 0.1394, 0.8792, 0]], "relaxed_in": "r²SCAN", "before_relaxation": {"source": "a calculated one from the Alexandria database", "space_group": "Ibam", "cell": {"a": 11.377, "b": 11.823, "c": 5.914}, "sites": [["Ca", "8j", 0.2492, 0.1267, 0], ["Zn", "4a", 0, 0, 0.25], ["Zn", "8j", 0.1411, 0.377, 0], ["Al", "4b", 0.5, 0, 0.25], ["Al", "8g", 0, 0.254, 0.25], ["Al", "8j", 0.1385, 0.8777, 0]]}}, "values": {"formation_energy_eV_per_atom": -0.308, "energy_above_hull_meV_per_atom": 18, "cohesive_energy_eV_per_atom": 2.96, "band_gap_eV": 0.0, "states_at_fermi_level_per_eV_per_atom": 0.3, "unenhanced_sommerfeld_coefficient_mJ_per_K2_per_mol_of_atoms": 0.71, "density_g_per_cm3": 3.51, "volume_Å3_per_atom": 19.45, "magnetic_order": "none", "dimensions_of_bonding": 3, "is_polar": false, "nearest_neighbours_Å": {"Zn–Al": 2.5, "Ca–Al": 3.17}, "neighbours": {"Ca": "10 Al at 3.17 to 3.52 Å and 6 Zn (4 at 3.18 and 2 at 3.53 Å)", "Zn1": "6 Al (4 at 2.58 and 2 at 2.97 Å), 2 Zn at 2.93 Å and 4 Ca at 3.53 Å [distorted cuboctahedron]", "Zn2": "5 Al (1 at 2.50 and 4 at 2.60 Å) and 4 Ca at 3.18 Å", "Al1": "4 Zn at 2.60 Å, 4 Al (2 at 2.89 and 2 at 2.93 Å) and 4 Ca at 3.52 Å [distorted cuboctahedron]", "Al2": "3 Zn (2 at 2.60 and 1 at 2.97 Å), 5 Al (2 at 2.66, 1 at 2.89 and 2 at 2.93 Å) and 4 Ca (2 at 3.48 and 2 at 3.52 Å) [distorted cuboctahedron]", "Al3": "3 Zn (1 at 2.50 and 2 at 2.58 Å), 2 Al at 2.66 Å and 4 Ca (1 at 3.17, 2 at 3.19 and 1 at 3.21 Å)"}, "lowest_mixture_of_other_formulas": [{"formula": "CaZn2Al2", "space_group": "I4/mmm", "share_of_atoms": 0.5, "formation_energy_eV_per_atom": -0.338, "structure_is_from": "the Materials Project"}, {"formula": "CaZnAl3", "space_group": "I4mm", "share_of_atoms": 0.5, "formation_energy_eV_per_atom": -0.314, "structure_is_from": "OQMD"}], "energy_above_that_mixture_meV_per_atom": 18}, "notes_on_the_results": {"notes": ["The relaxed crystal is itself among the listed phases, one from Alexandria.", "No lower state came from starting with parallel spins."]}, "run_times": {"relaxation_and_ground_state": ["The learned potential PET-MAD, first guess at the structure, which DFT may not use (20 atoms): 13 s on 4 vCPUs (AMD EPYC).", "r²SCAN single point, 2 runs (20 atoms): 13 s (81 k-points, light settings) and 17 s (24 k-points, spin-polarised) on 4 vCPUs (AMD EPYC).", "r²SCAN single point, 3 runs (20 atoms): from 9 s (81 k-points, spin-polarised, light settings) to 14 s (288 k-points) on 16 vCPUs (AMD EPYC), summing to 32 s.", "r²SCAN relaxation (20 atoms, 144 k-points, 6 steps): 19 s on 16 vCPUs (AMD EPYC).", "r²SCAN single point with band energies (20 atoms, 144 k-points, bands at 122 k-points): 19 s on 16 vCPUs (AMD EPYC).", "Together these used 22 vCPU-minutes."]}}